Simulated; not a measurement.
{"formula": "Ti2Ta", "space_group": "P6/mmm", "property": "electric field gradients and quadrupole couplings", "method": {"name": "r²SCAN", "program": "dft", "known_error": "In our tests on 74 crystals, none a known magnet or with a U, 83 quadrupole couplings lay typically 10% from the measured ones, but small ones can be far off, and in four salts with nearly degenerate d orbitals Fe's Mössbauer splittings were mostly 1.6 to 3 times too large."}, "notes": ["The gradients are for atoms at rest. Vzz is the tensor's principal value of largest size. A coupling is the size of eQVzz/h, for the isotope's tabulated quadrupole moment Q (Stone, IAEA, INDC(NDS)-0833, 2021).", "Spin–orbit coupling is left out, which can move the gradients at and beside Ta. In our tests it moved some heavy elements' by next to nothing, and Bi's in Bi₂Se₃ by over half.", "The gradients are those of the magnetic state, whose order, uneven filling of the orbitals or slight distortion can give a site a gradient or an asymmetry that the structure's symmetry forbids. Where it makes a site's atoms differ, the largest is given. An NQR line leaves out the hyperfine field of that order, which would split it.", "The remaining notes are on the crystal's structure and ground state.", "r²SCAN can give a metal moments that are too large, or that the real one lacks, and can choose the wrong order."], "caution": "Some of these results are doubtful; see the notes after them.", "values": {"sites": {"Ti": {"Vzz_1e21_V_per_m2": 1.4, "asymmetry": 0.0, "Vzz_axis": "along c (towards a neighbouring Ti)", "isotope": "49Ti", "quadrupole_coupling_size_MHz": 8.36, "highest_NQR_line_MHz": 1.79}, "Ta": {"Vzz_1e21_V_per_m2": -3.92, "asymmetry": 0.0, "isotope": "181Ta", "quadrupole_coupling_size_MHz": 300, "highest_NQR_line_MHz": 64.3}}}, "structure": {"cell": {"a": 4.731, "c": 2.734}, "sites": [["Ti", "2c", "1/3", "2/3", 0], ["Ta", "1b", 0, 0, 0.5]], "relaxed_in": "r²SCAN", "starting_structure": "a calculated one from the Alexandria database"}, "ground_state": {"method": "r²SCAN", "program": "dft", "energy_above_hull_meV_per_atom": 51, "magnetic_order": "antiferromagnetic"}, "notes_on_the_results": {"notes": ["At Ta, a coarser mesh of k-points may change the gradient by up to a quarter, or by 0.04 × 10²¹ V/m² where it is small."]}, "run_times": {"this_property": ["r²SCAN single point with electric field gradients (3 atoms, 23,616 k-points, spin-polarised): 97 s on 16 vCPUs (Intel Xeon).", "r²SCAN single point with electric field gradients (3 atoms, 8,670 k-points, spin-polarised): 3.1 min on 4 vCPUs (Intel Xeon).", "Together these used 38 vCPU-minutes."]}}